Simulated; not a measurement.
{"property": "capture of carriers at a defect's level", "host": "zinc-blende GaP", "formula": "GaP", "space_group": "F-43m", "defect": "Hf on a site of Ga", "symbol": "Hf_Ga", "level": "(+1/0)", "series": ["Capture at the levels of Hf_Ga in zinc-blende GaP", "Capture at the (+1/0) level of Hf_Ga in zinc-blende GaP, alone and with a neighbouring defect", "Capture at the (+1/0) level of defects on a site of Ga in zinc-blende GaP", "Capture at the (+1/0) level of Hf on a cation's site, in several hosts"], "method": "Every value is calculated by DFT, and not measured, in our plane-wave PAW DFT code. Each is under its method's name: the screened hybrid HSE06; DD-r²SCAN, which is r²SCAN with a share of 1/ε∞ = 0.107 of unscreened exact exchange; the middle-range hybrid HISS; or plain r²SCAN, whose gap is too narrow. The cell has 216 sites, on r²SCAN's lattice, with one mean-value k-point and smooth cutoffs centred on 300 eV (HSE06 and HISS) and 360 eV (DD-r²SCAN and r²SCAN). Each charge's start came from a search of many sites, shapes and spins in r²SCAN and HSE06. HSE06 relaxed those starts. To find two states that a downhill path joins, one charge's structure is then given the other charge and relaxed. Each method relaxed both states at those spins, and followed each along the line through the minima, with closed shells kept unpolarised. Lower electronic states were searched for at both minima's structures, and not at the other points. The points take a looser SCF tolerance than the default, which moved a test's energy by under 0.2 meV. Where the carrier leaves its orbital on the defect, the difference of the two curves is extended as a straight line. Levels have Kumagai and Oba's correction (Phys. Rev. B 89, 195205), and count from that method's own band edges. The ions beyond the cell are added, as a second vibration that a point charge displaces, to the relaxation energies, Huang–Rhys factors, light, barriers and cross-sections. Cross-sections follow Alkauskas, Yan and Van de Walle (Phys. Rev. B 90, 075202), on each method's anharmonic curves. All take HSE06's electron–phonon coupling with the bands within 26 meV of the edge, uncorrected for the cell's charge, and a point charge's Sommerfeld factor at HSE06's harmonic mean mass. That analysis is by our own code. There is no spin–orbit coupling, dispersion term, vibrational entropy or narrowing of the gap by vibrations.", "lab_check": {"result": "This kind missed most of the marks that were set before it was compared with measurements. Only its levels passed. The figures are HSE06's, mostly for Si, Ge and GaN, and no gate oxide or silicon nitride was checked.", "levels": "Passed in HSE06 and DD-r²SCAN, and missed in the other two. 55 of 57 were found, and missed by 0.13 eV on average (10% of the gap), and by up to 0.67. DD-r²SCAN's missed by 0.13, HISS's by 0.18 and r²SCAN's by 0.28. Differences within a host missed by 0.14 eV, which is 90% of their mean size, though those over 0.2 eV had the right sign in 93% of pairs. The only three in oxides (Ga₂O₃ and ZnO) were all about 0.4 eV too shallow (34 to 71% of their depth). HSE06's gaps of GaN and AlN are 8% too narrow, and the other hybrids' 5 to 16% too wide. Oxides' gaps may be further off.", "relaxation_energies": "Missed. 20 were too large by 0.17 eV on average (53% of the measured mean), as an offset and not a factor, and the other hybrids' were larger still. In GaN about 0.07 eV of that comes from how the measured ones are defined. Changes within a host were good to 28%, and those over 0.1 eV had the right sign in 96% of pairs. Ten phonon energies were 37% too low, largely as they leave out the ions beyond the cell.", "light": "Missed. All 16 energies were too low, by 0.45 eV on average (17%; DD-r²SCAN's missed by 12% and HISS's by 11%) and by up to 1.3 in ZnO, though changes over 0.2 eV within a host all had the right sign. Ten widths in GaN were within 11% on average, but their order was unreliable.", "cross_sections": "Missed badly. 30 of 44 got a value. The 16 that release under three times their relaxation energy were off by a median factor of 10, and by up to 10⁵. The other 14 were off by a median factor of about 6,000, and by up to 10¹⁰ or more, nearly all too low, as were all 7 at attractive centres.", "barriers": "Missed. The cross-sections' own had a value for only 11, which missed by 0.02 eV on average, or as much as their size. Of the 16 classical barriers on the curves, 8 were under 0.1 eV, and the rest were 0.12 to 2.3 eV. So a high barrier or a small cross-section here doesn't show that the real capture is slow."}, "known_error": "A random sample, of 69 levels of 25 defects, was repeated in HSE06 in a cell about twice as large, at one k-point. In gaps over 2 eV the levels moved by 0.3% of the gap on average, the relaxation energies by 1.5% of their mean and the barriers by 5% of theirs. In narrower gaps those were 1.3%, 7% and 27%, the last mostly in a few cases. Cross-sections typically moved under twofold, but at worst by over 10⁵ (in Ge). By the later, fuller set of those repeats, about one in nine distances between the minima, and one in seven Huang–Rhys factors, moved by 10% or more. Searching 26 crossings in all coordinates changed their barriers by about 20% of their mean, and lowered 5 by over 0.1 eV. In a small cell, VASP's HSE06 repeated 172 sums of the two relaxation energies to 0.3% of their mean in the wider gaps, and to 0.5% in the narrower. In one more it ended in another electronic state, and was 55% higher. A barrier that rests on an extended curve is rough. Searching 47 defects again, with three times the random moves, found a state that was over 0.1 eV lower at 5 of their 154 stable charges (3%), all in oxides.", "definitions": "Q is the mass-weighted distance along the straight line from the higher charge's minimum (x = 0) to the lower's (x = 1). A charge's relaxation energy is its energy at the other's structure above its own minimum. Its phonon energy is from the cell's curvature along Q about that minimum, and its Huang–Rhys factor counts the phonons in its relaxation. A barrier on the curves is the least classical energy at which the two states meet, with the carrier at its band's edge. Tunnelling or a crossing off the line can make a real activation energy far lower, and a repulsive centre's field adds to it. Marcus's is (released − λ)²/4λ, for the mean relaxation energy λ, where the two are within twofold. A capture is inverted if it releases more than the final charge's relaxation energy. Light's energies are vertical ones, between the level and that band's edge. They're given where they lie in the gap and both charges keep the carrier on the defect, and don't show that it glows. A width is at half height, for a Gaussian. It takes one vibration along the line for all those in the cell, and so is narrower than they would give wherever soft and stiff ones both take part. A cross-section is for direct capture by many phonons alone, into one final structure, and is the coefficient over √(3kT/m), with the density-of-states mass. It leaves out capture through excited or hydrogen-like states, other vibrations, Auger capture and light, so a real one can be far larger. The carrier is taken to be in its band, though many oxides trap holes by themselves. A host's atom between the sites, with an empty site beside it, has sometimes just swung aside by about 1 Å, with its bonds whole. A small v is a vacancy.", "notes_with_values_in_HSE06_unless_they_name_another_method": ["Some of these results are doubtful; see the notes after them."], "band_gap_eV": {"HSE06": 2.26, "DD-r²SCAN": 2.35, "HISS": 2.54, "r²SCAN": 1.85}, "level_above_valence_band_eV": {"HSE06": 1.55, "DD-r²SCAN": 1.55, "HISS": 1.74, "r²SCAN": 1.27}, "distance_between_the_minima_u½Å": {"HSE06": 1.12, "DD-r²SCAN": 1.16, "HISS": 1.1, "r²SCAN": 1.12}, "longest_move_of_an_atom_Å": {"HSE06": 0.04, "DD-r²SCAN": 0.03, "HISS": 0.04, "r²SCAN": 0.03}, "part_of_each_relaxation_energy_from_ions_beyond_the_cell_eV": 0.02, "states": [{"charge": 1, "net_spin_μB": 0, "structure_in_HSE06": "One Hf lies on a 4-fold site of Ga, with 4 P at 2.49 Å.", "relaxation_energy_eV": {"HSE06": 0.09, "DD-r²SCAN": 0.09, "HISS": 0.1, "r²SCAN": 0.08}, "phonon_energy_meV": {"HSE06": 21, "DD-r²SCAN": 21, "HISS": 23, "r²SCAN": 20}, "Huang_Rhys_factor": {"HSE06": 3.7, "DD-r²SCAN": 3.9, "HISS": 3.9, "r²SCAN": 3.5}}, {"charge": 0, "net_spin_μB": 1, "structure_in_HSE06": "One Hf lies on a 4-fold site of Ga, with 4 P at 2.50 Å.", "relaxation_energy_eV": {"HSE06": 0.09, "DD-r²SCAN": 0.09, "HISS": 0.1, "r²SCAN": 0.08}, "phonon_energy_meV": {"HSE06": 21, "DD-r²SCAN": 21, "HISS": 23, "r²SCAN": 20}, "Huang_Rhys_factor": {"HSE06": 3.6, "DD-r²SCAN": 3.7, "HISS": 3.8, "r²SCAN": 3.4}}], "electron_capture": {"reaction": "Hf_Ga(+1) + e⁻ → Hf_Ga(0)", "centre": "attractive", "energy_released_eV": {"HSE06": 0.71, "DD-r²SCAN": 0.8, "HISS": 0.8, "r²SCAN": 0.58}, "barrier_rests_on_an_extended_curve_in": "HSE06, DD-r²SCAN, HISS and r²SCAN", "Marcus's_barrier_eV": {"HSE06": 1.04, "DD-r²SCAN": 1.35, "HISS": 1.2, "r²SCAN": 0.74}, "emitted_light_eV": {"HSE06": 0.62, "DD-r²SCAN": 0.71, "HISS": 0.7, "r²SCAN": 0.5}, "its_width_at_0_K_eV": {"HSE06": 0.12, "DD-r²SCAN": 0.12, "HISS": 0.13, "r²SCAN": 0.11}, "absorbed_light_that_frees_the_carrier_eV": {"HSE06": 0.8, "DD-r²SCAN": 0.89, "HISS": 0.91, "r²SCAN": 0.66}, "doubts_on_the_cross_section": "In HSE06 the capture releases over three times its relaxation energy, where one vibration gives far too little, and other routes usually take over. An attractive centre often captures much faster through its hydrogen-like states.", "direct_multiphonon_cross_section_at_300_K_cm²": {"HSE06": 1.1e-22, "DD-r²SCAN": "under 1e-24", "HISS": 6.9e-24, "r²SCAN": 1.5e-20}, "in_HSE06": {"coupling_eV_per_u½Å": 0.011, "coupling_taken_at": "Hf_Ga(0)", "Sommerfeld_factor_at_300_K": 7.9, "coefficient_at_300_K_cm³_per_s": 2.1e-15, "cross_section_cm²": {"150 K": 3.9e-24, "450 K": 2.3e-21}, "its_activation_energy_near_300_K_eV": 0.18}}, "hole_capture": {"reaction": "Hf_Ga(0) + h⁺ → Hf_Ga(+1)", "centre": "neutral", "energy_released_eV": {"HSE06": 1.55, "DD-r²SCAN": 1.55, "HISS": 1.74, "r²SCAN": 1.27}, "barrier_on_the_curves_eV": {"HSE06": "over 2.5", "DD-r²SCAN": "over 2.5", "HISS": "over 2.5", "r²SCAN": "over 2.5"}, "Marcus's_barrier_eV": {"HSE06": "over 2.5", "DD-r²SCAN": "over 2.5", "HISS": "over 2.5", "r²SCAN": "over 2.5"}, "emitted_light_eV": {"HSE06": 1.46, "DD-r²SCAN": 1.46, "HISS": 1.64, "r²SCAN": 1.19}, "its_width_at_0_K_eV": {"HSE06": 0.12, "DD-r²SCAN": 0.12, "HISS": 0.13, "r²SCAN": 0.11}, "absorbed_light_that_frees_the_carrier_eV": {"HSE06": 1.64, "DD-r²SCAN": 1.65, "HISS": 1.84, "r²SCAN": 1.35}, "doubts_on_the_cross_section": "In HSE06 the capture releases over three times its relaxation energy, where one vibration gives far too little, and other routes usually take over. The coupling is that of one of several orbitals of nearly the same energy, so the carrier's own may differ.", "direct_multiphonon_cross_section_at_300_K_cm²": {"HSE06": "under 1e-24", "DD-r²SCAN": "under 1e-24", "HISS": "under 1e-24", "r²SCAN": "under 1e-24"}, "in_HSE06": {"coupling_eV_per_u½Å": 0.001, "coupling_taken_at": "Hf_Ga(+1)", "Sommerfeld_factor_at_300_K": 1.0}}, "agreement_between_methods": {"the_level_lies": {"in the gap's upper half": "HSE06, DD-r²SCAN, HISS and r²SCAN"}, "the_lower_barrier_on_the_curves_is": {"the electron's": "HSE06, DD-r²SCAN, HISS and r²SCAN"}, "the_electron's_capture_is": {"inverted": "HSE06, DD-r²SCAN, HISS and r²SCAN"}, "the_hole's_capture_is": {"inverted": "HSE06, DD-r²SCAN, HISS and r²SCAN"}, "range_of_λ_among_the_hybrids_as_percent_of_its_mean": 12}, "atoms_in_HSE06": {"orbital_that_takes_the_carrier": "By Löwdin's projections at x = 0.5 and one k-point, which can make like atoms differ, it has 66% on Hf1 (mostly d), and 3% on the half of the atoms that is furthest from the defect.", "bonds_and_near_distances_that_change_most_Å_from_+1_to_0": ["Ga1–P1 2.386 → 2.355", "Ga3–P2 2.385 → 2.355", "Ga5–P3 2.384 → 2.354", "Ga4–P3 2.384 → 2.354", "Ga8–P4 2.385 → 2.356", "Ga9–P4 2.385 → 2.356"], "columns": "atom | place at x = 0, in Å from the defect's middle | move to x = 1, in Å | moments at x = 0 and 1, in μB | Bader charges likewise", "nearest_atoms": ["Hf1 | 0.00 0.00 0.00 | -0.01 0.00 -0.01 | 0.00 0.55 | 1.97 1.76", "P1 | 1.43 -1.43 -1.45 | 0.00 -0.01 0.01 | 0.00 0.04 | -1.17 -1.16", "P2 | -1.45 -1.43 1.43 | 0.01 -0.01 0.00 | 0.00 0.04 | -1.17 -1.16", "P3 | 1.43 1.45 1.43 | -0.01 0.01 -0.01 | 0.00 0.04 | -1.17 -1.15", "P4 | -1.44 1.44 -1.44 | -0.01 0.02 -0.01 | 0.00 0.03 | -1.17 -1.16", "Ga1 | 2.76 -2.77 0.02 | -0.01 0.00 -0.02 | 0.00 0.02 | 0.97 0.96", "Ga2 | 2.76 -0.02 2.76 | -0.02 0.01 -0.02 | 0.00 0.01 | 0.97 0.97", "Ga3 | 0.01 -2.76 2.76 | -0.02 0.00 -0.01 | 0.00 0.02 | 0.97 0.96", "Ga4 | 2.76 2.78 -0.03 | -0.01 0.00 0.03 | 0.00 0.02 | 0.96 0.95", "Ga5 | -0.03 2.78 2.77 | 0.03 0.00 -0.01 | 0.00 0.02 | 0.97 0.95", "Ga6 | 2.77 0.03 -2.78 | -0.02 -0.01 0.02 | 0.00 0.01 | 0.96 0.97", "Ga7 | -2.78 0.03 2.76 | 0.02 -0.01 -0.02 | 0.00 0.01 | 0.97 0.97", "Ga8 | 0.02 2.77 -2.77 | -0.02 0.00 0.01 | 0.00 0.01 | 0.97 0.96", "Ga9 | -2.77 2.77 0.02 | 0.01 0.00 -0.02 | 0.00 0.01 | 0.97 0.96"]}, "curves_in_HSE06": {"columns": "x | Q in u½Å | the cell's energy in eV above its own minimum, of Hf_Ga(+1) | of Hf_Ga(0). Brackets mark a point that the curve leaves out, as one charge's electrons are changing their state there or before it, and a dash one that wasn't obtained.", "points": ["-6.61 | -7.39 | 2.585 | –", "-4.77 | -5.33 | 1.387 | –", "-3.06 | -3.42 | 0.589 | –", "-1.44 | -1.61 | 0.135 | (0.354)", "0.00 | 0.00 | 0.000 | 0.067", "0.25 | 0.28 | 0.004 | 0.038", "0.50 | 0.56 | 0.017 | 0.017", "0.75 | 0.84 | 0.038 | 0.004", "1.00 | 1.12 | 0.067 | 0.000", "2.43 | 2.72 | 0.410 | 0.145", "3.89 | 4.35 | 1.080 | 0.612", "5.33 | 5.96 | 2.081 | 1.412", "6.80 | 7.60 | 3.485 | 2.613"]}, "host_crystal": {"primitive_cell_Å": ["2.7260 -2.7260 0.0000", "-2.7260 0.0000 -2.7260", "2.7260 2.7260 0.0000"], "supercell_matrix": [[-3, -6, -3], [-3, 0, 3], [-3, 0, -3]], "nearest_image_Å": 16.4, "means_over_directions_in_r²SCAN": {"optical_permittivity": 9.38, "static_permittivity": 11.4, "mean_longitudinal_optical_phonon_meV": 49}, "masses_of_one_band_and_valley_in_HSE06": {"electron": {"density_of_states": 0.38, "harmonic_mean": 0.3}, "hole": {"density_of_states": 0.66, "harmonic_mean": 0.23}}}, "notes_on_the_results": {"notes_with_values_in_HSE06_unless_they_name_another_method": ["In this host bonds that should be equal can come out slightly unequal. "]}, "run_times": ["HSE06 relaxation and search for lower electronic states in our DFT code, 3 runs (216 atoms): 24 to 112 s each on one H100.", "HSE06 in our DFT code: both charges' relaxations, the points of both curves, and the searches for lower electronic states (216 atoms): 343 s on one H100.", "HSE06 relaxation of the perfect supercell, and band edges in the primitive cell, in our DFT code (216 atoms): 12 s on one H100.", "HSE06 electron–phonon couplings with the band edges in our DFT code (216 atoms): 297 s on one H100.", "DD-r²SCAN in our DFT code: both charges' relaxations, the points of both curves, and the searches for lower electronic states (216 atoms): 497 s on one H100.", "DD-r²SCAN relaxation of the perfect supercell, and band edges in the primitive cell, in our DFT code (216 atoms): 23 s on one H200.", "HISS in our DFT code: both charges' relaxations, the points of both curves, and the searches for lower electronic states (216 atoms): 507 s on one H100.", "HISS relaxation of the perfect supercell, and band edges in the primitive cell, in our DFT code (216 atoms): 26 s on one H100.", "r²SCAN in our DFT code: both charges' relaxations, the points of both curves, and the searches for lower electronic states (216 atoms): 3,063 s on 32 vCPUs (AMD EPYC 9755).", "r²SCAN relaxation of the perfect supercell, and band edges in the primitive cell, in our DFT code (216 atoms): 112 s on 32 vCPUs (Intel Xeon)."]}